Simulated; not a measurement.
{"formula": "Rh2Ga", "space_group": "Pnma", "property": "relaxed structure and formation energy", "method": {"name": "r²SCAN", "program": "dft", "known_error": "On alloys and other crystals with few anions or none in our tests, it missed measured formation enthalpies by 0.05 eV per atom and volumes by 1.5% on average. Its competing phases and elements may have used any of our builds. Put on one zero, their energies agreed within 0.13 meV per atom in nine of ten, but about one magnetic run in fifty ended in another state."}, "notes": ["A learned potential took the relaxation's first steps, and DFT finished it. No distortion of lower symmetry was looked for, except any that an order of spins or orbitals brings, so the crystal may be unstable against one.", "The hull is built from a list of measured and predicted phases of these elements, in the same method. Most of those were relaxed by a learned potential and then loosely by DFT, which in a few left the potential's cell as it was.", "In our tests the cohesive energies of 22 transition metals missed by 0.4 eV per atom on average, and a compound carries its elements' errors in proportion.", "The states at the Fermi level are averaged over about 0.1 eV.", "A label such as Rh1 counts that element's sites, in the structure's order.", "The formation energy is relative to fcc Rh and α-Ga.", "Our list of phases has no other structure of this formula, so none was compared."], "values": {"formation_energy_eV_per_atom": -0.487, "energy_above_hull_meV_per_atom": 0, "cohesive_energy_eV_per_atom": 5.06, "band_gap_eV": 0.0, "states_at_fermi_level_per_eV_per_atom": 0.59, "unenhanced_sommerfeld_coefficient_mJ_per_K2_per_mol_of_atoms": 1.4, "density_g_per_cm3": 11.1, "volume_Å3_per_atom": 13.74, "magnetic_order": "none", "dimensions_of_bonding": 3, "is_polar": false, "nearest_neighbours_Å": {"Rh–Ga": 2.52}, "neighbours": {"Rh1": "5 Ga (2 at 2.54, 1 at 2.60 and 2 at 2.86 Å) and 8 Rh at 2.66 to 2.90 Å", "Rh2": "5 Ga at 2.52 to 2.73 Å and 8 Rh at 2.75 to 2.95 Å", "Ga": "10 Rh at 2.52 to 2.86 Å"}, "shortest_distances_of_other_pairs_Å": {"Ga–Ga": 3.26}, "lowest_mixture_of_other_formulas": [{"formula": "RhGa", "space_group": "Pm-3m", "share_of_atoms": 0.667, "formation_energy_eV_per_atom": -0.727, "structure_is_from": "the Materials Project"}, {"formula": "Rh", "share_of_atoms": 0.333}], "energy_above_that_mixture_meV_per_atom": -2}, "structure": {"cell": {"a": 5.254, "b": 4.109, "c": 7.636}, "sites": [["Rh", "4c", 0.0306, 0.25, 0.2222], ["Rh", "4c", 0.1753, 0.25, 0.568], ["Ga", "4c", 0.1928, 0.25, 0.9005]], "relaxed_in": "r²SCAN", "before_relaxation": {"source": "a calculated one from the Alexandria database", "space_group": "Pnma", "cell": {"a": 5.314, "b": 4.146, "c": 7.721}, "sites": [["Rh", "4c", 0.0303, 0.25, 0.2218], ["Rh", "4c", 0.1745, 0.25, 0.5676], ["Ga", "4c", 0.1927, 0.25, 0.9001]]}}, "notes_on_the_results": {"notes": ["The relaxed crystal is itself among the listed phases, one from Alexandria.", "No lower state came from starting with parallel or opposed spins."]}, "run_times": {"relaxation_and_ground_state": ["The learned potential PET-MAD, first guess at the structure, which DFT may not use (12 atoms): 12 s on 4 vCPUs (AMD EPYC).", "r²SCAN single point, 11 runs (12 atoms): from 20 s (72 k-points, spin-polarised) to 69 s (210 k-points, spin-polarised, light settings) on 4 vCPUs (Intel Xeon), summing to 8.7 min.", "r²SCAN single point, 2 runs (12 atoms, 210 k-points, spin-polarised, light settings): 8 to 9 s each on 16 vCPUs (AMD EPYC).", "r²SCAN relaxation (12 atoms, 240 k-points, 5 steps): 11 s on 16 vCPUs (AMD EPYC).", "r²SCAN single point with band energies (12 atoms, 280 k-points, bands at 240 k-points): 12 s on 16 vCPUs (AMD EPYC).", "Together these used 46 vCPU-minutes."]}}